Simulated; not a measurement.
{"formula": "MgHfZrIn", "space_group": "P4/nmm", "property": "Bader charges", "method": {"name": "r²SCAN, with Bader's analysis of the density", "program": "our DFT code", "known_error": "In our tests on over 100 crystals, our DFT code's and VASP's mean charges of an element differed by 0.01 e in the median, and by about 0.3 e at most, in perchlorates, where our DFT code's match a calculation with all the electrons."}, "notes": ["A Bader charge is not an oxidation state: in a salt it's usually smaller, and in an alloy it also counts how the atoms share the space.", "Our own script averages the atoms' charges, and gives any maximum of the density on a bond between two like atoms of a non-metal or metalloid to those atoms.", "Electrons between the atoms, as in an electride, count as an atom's unless the density has a maximum there.", "The values leave out spin–orbit coupling."], "values": {"mean_charges_e": {"Mg": 1.27, "Hf": 0.47, "Zr": 0.06, "In": -1.8}, "mean_basin_volumes_Å3": {"Mg": 8.8, "Hf": 20.2, "Zr": 24.9, "In": 34.1}}, "structure": {"origin_choice": 2, "cell": {"a": 4.417, "c": 9.02}, "sites": [["Mg", "2a", 0.75, 0.25, 0], ["Hf", "2b", 0.75, 0.25, 0.5], ["Zr", "2c", 0.25, 0.25, 0.2529], ["In", "2c", 0.25, 0.25, 0.7516]], "relaxed_in": "r²SCAN", "starting_structure": "a calculated one from the Alexandria database"}, "ground_state": {"method": "r²SCAN", "program": "our DFT code", "energy_above_hull_meV_per_atom": 92, "magnetic_order": "none"}, "run_times": {"this_property": ["Our DFT code, r²SCAN single point with Bader charges (8 atoms, 486 k-points): 47 s on 4 vCPUs (Intel Xeon)."]}}